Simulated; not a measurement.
{"formula": "BaRh2(P2O7)2", "space_group": "P-1", "property": "surface energy and band edges", "of": {"face": "(0 1 0)", "termination": "half a plane of Ba, with O at 0.15 Å beneath it as cut"}, "method": {"name": "r²SCAN on a slab, with HSE06 for the band edges that are marked so", "program": "dft", "known_error": "In our tests on ten faces, ionisation energies were on average 0.4 eV off in HSE06 and 0.8 in r²SCAN, and up to 1.1 and 1.7 too low (MgO), and seven faces' affinities 0.3 and 0.4 eV off on average, and up to 0.9 and 1.2; the surface energy is untested."}, "notes": ["The band edges are the crystal's own, and leave out the face's states in the gap.", "The cut leaves half of one plane on each side, and a face that ends in a whole plane can have very different values.", "The cut breaks 10.6 Ba–O (2.72 to 3.09 Å) and 4.2 Rh–O (2.03 Å) bonds per nm², for the two new faces together.", "The slab is bare and stoichiometric. A learned potential (PET-OMat) chose its cut and starting positions, from which r²SCAN relaxed it, with its middle held. A reconstruction may have been missed.", "The remaining notes are on the crystal's structure and ground state.", "In our tests on compounds of Rh, Ir, Pd, Pt or Au with oxygen or a halogen, the gap in r²SCAN was typically 30 to 50% narrower than HSE06's, which may itself be too wide."], "caution": "Some of these results are doubtful; see the notes after them.", "structure": {"cell": {"a": 6.181, "b": 6.226, "c": 7.775, "alpha": 97.14, "beta": 101.07, "gamma": 105.72}, "sites": [["Ba", "1a", 0, 0, 0], ["Rh", "2i", 0.3714, 0.6926, 0.2244], ["P", "2i", 0.18, 0.4563, 0.8012], ["P", "2i", 0.4788, 0.2486, 0.3346], ["O", "2i", 0.0658, 0.6966, 0.28], ["O", "2i", 0.2029, 0.6387, 0.9602], ["O", "2i", 0.264, 0.5918, 0.6518], ["O", "2i", 0.3076, 0.3603, 0.2383], ["O", "2i", 0.3262, 0.2988, 0.8442], ["O", "2i", 0.4329, 0.026, 0.2063], ["O", "2i", 0.454, 0.224, 0.5195]], "relaxed_in": "r²SCAN", "starting_structure": "a guess, made by putting other elements into another crystal's structure, and relaxing or resizing it with learned potentials", "slab": {"atoms": 126, "thickness_A": 17.7, "surface_cell": {"a": 7.78, "b": 12.36, "gamma": 101.1}}}, "values": {"surface_energy_J_per_m2": 0.83, "ionisation_energy_eV": 5.31, "electron_affinity_eV": 3.18, "ionisation_energy_hse06_eV": 6.38, "electron_affinity_hse06_eV": 2.62, "gap_at_face_eV": 1.04, "empty_surface_states_below_conduction_bottom_eV": 1.09, "tensile_surface_stress_averaged_over_directions_N_per_m": 0.2, "outer_atoms_move_out_from_slab_middle_A": {"Ba": -0.15}}, "ground_state": {"method": "r²SCAN", "program": "dft", "energy_above_hull_meV_per_atom": 0, "magnetic_order": "none"}, "notes_on_the_results": {"notes": ["Relaxing moves Ba atoms by up to 1.4 Å, so the values are of a face that has rearranged, and may no longer end as it was cut.", "The gap at the face isn't converged with thickness: a thinner slab's is at most 0.71 eV.", "The surface stress isn't converged with thickness: a thinner slab gives 0.5 N/m."]}, "run_times": {"this_property": ["The learned potential PET-OMat, first guess at the structure, which DFT may not use (21 atoms): 16 s on 4 vCPUs (AMD EPYC).", "The learned potential PET-OMat, screening and relaxations of candidate slabs, 5 runs: from 2.4 min (at most 128 atoms, 1 face) to 18 min (at most 128 atoms, 15 faces) on 16 vCPUs, summing to 33 min.", "r²SCAN relaxation in a fixed cell, 6 runs (cell with vacuum): from 21 s (63 atoms, 9 k-points, 6 steps) to 3.1 min (84 atoms, 12 k-points, 9 steps) on 16 vCPUs, summing to 8.4 min.", "r²SCAN single point, 15 runs: from 9 s (21 atoms, 4×4×4 k-mesh) to 3.0 min (63 atoms, 63 k-points, cell with vacuum) on 16 vCPUs, summing to 14 min.", "r²SCAN single point (42 atoms, 4 k-points, cell with vacuum): 37 s on 4 vCPUs (Intel Xeon).", "r²SCAN single point with band energies, 3 runs (cell with vacuum): from 48 s (63 atoms, 16 k-points, bands at 20 k-points) to 6.0 min (126 atoms, 12 k-points, bands at 17 k-points) on 16 vCPUs (Intel Xeon), summing to 8.6 min.", "r²SCAN single point with band energies, 2 runs (21 atoms, bands at 1 k-point): 20 s (30 k-points) and 26 s (45 k-points) on 4 vCPUs (Intel Xeon).", "HSE06 single point with band energies (21 atoms, 45 k-points, bands at 3 k-points): 26 s on 16 vCPUs (Intel Xeon).", "HSE06 single point, 3 runs (cell with vacuum): from 57 s (42 atoms, 4 k-points) to 5.2 min (84 atoms, 6 k-points) on 16 vCPUs, summing to 8.6 min.", "Together these used 20 vCPU-hours.", "These runs were for 4 cuts of its faces together."]}}